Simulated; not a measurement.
{"formula": "KLuS2", "space_group": "P6_3/mmc", "property": "relaxed structure and formation energy", "method": {"name": "r²SCAN+rVV10", "program": "dft"}, "notes": ["A learned potential took the relaxation's first steps, and DFT finished it. No distortion of lower symmetry was looked for, except any that an order of spins or orbitals brings, so the crystal may be unstable against one.", "The hull is built from a list of measured and predicted phases of these elements, in the same method. Most of those were relaxed by a learned potential and then loosely by DFT, which in a few left the potential's cell as it was.", "The formation energy is relative to bcc K, hcp Lu (ferromagnetic in r²SCAN+rVV10, unlike the real metal; the moments lower that metal by about 25 meV per Lu atom) and orthorhombic S₈.", "The gap in r²SCAN+rVV10 is typically 20 to 30% too narrow, by our tests."], "values": {"formation_energy_eV_per_atom": -2.152, "energy_above_hull_meV_per_atom": 0, "cohesive_energy_eV_per_atom": 5.07, "band_gap_eV": 2.65, "gap_is_direct": false, "least_direct_gap_eV": 3.48, "density_g_per_cm3": 4.75, "volume_Å3_per_atom": 24.31, "magnetic_order": "none", "dimensions_of_bonding": 3, "is_polar": false, "nearest_neighbours_Å": {"Lu–S": 2.7, "K–S": 3.15}, "neighbours": {"K": "6 S at 3.15 Å [KS₆ trigonal prism]", "Lu": "6 S at 2.70 Å [LuS₆ octahedron, angles 87 to 93°]", "S": "3 Lu at 2.70 Å and 3 K at 3.15 Å"}, "shortest_distances_of_other_pairs_Å": {"K–K": 3.93, "Lu–Lu": 3.93}, "lowest_mixture_of_other_formulas": [{"formula": "KLu5S8", "space_group": "C2/m", "share_of_atoms": 0.7, "formation_energy_eV_per_atom": -2.257, "structure_is_from": "OQMD"}, {"formula": "K2S", "space_group": "Fm-3m", "share_of_atoms": 0.3, "formation_energy_eV_per_atom": -1.27, "structure_is_from": "the Materials Project"}], "energy_above_that_mixture_meV_per_atom": -191}, "measured": ["Measured on KLuS2 (R-3m): optical gap 4.03 eV (at room temperature, by photoluminescence excitation, on Eu-doped single-crystalline platelets).", "Measured on KLuS2 (R-3m): volume 24.61 Å³/atom (301 K, diffraction)."], "structure": {"cell": {"a": 3.925, "c": 14.573}, "sites": [["K", "2c", "1/3", "2/3", 0.25], ["Lu", "2a", 0, 0, 0], ["S", "4f", "1/3", "2/3", 0.6001]], "relaxed_in": "r²SCAN+rVV10", "before_relaxation": {"source": "a calculated one from the Alexandria database", "space_group": "P6_3/mmc", "cell": {"a": 3.963, "c": 14.754}, "sites": [["K", "2c", "1/3", "2/3", 0.25], ["Lu", "2a", 0, 0, 0], ["S", "4f", "1/3", "2/3", 0.5988]]}}, "notes_on_the_results": {"notes": ["Through its 6 S, Lu shares edges with 6 Lu. That count leaves out K.", "Another structure of this formula, a measured one (COD 2105802) in space group R-3m, lies 5 meV per atom below the crystal, which counts as a tie, and has nearly the same volume.", "The relaxed crystal is itself among the listed phases, one built by analogy with a form of CsLuS₂.", "No moments survive from a start with parallel spins.", "The band gap is indirect, from Γ to M. The least direct gap lies at a point near k = (0.32, 0, 0). Here k is in the reciprocal axes of the conventional cell."], "on_the_method": {"known_error": "On compounds with a large volume per atom in our tests, it missed measured formation enthalpies by 0.06 eV per atom and volumes by 1.7% on average. Its competing phases and elements may have used any of our builds. Put on one zero, their energies agreed within 0.13 meV per atom in nine of ten, but about one magnetic run in fifty ended in another state."}}, "run_times": {"relaxation_and_ground_state": ["The learned potential PET-MAD, first guess at the structure, which DFT may not use (8 atoms): 13 s on 4 vCPUs (AMD EPYC).", "r²SCAN+rVV10 single point, 2 runs (8 atoms): 8 s (72 k-points, spin-polarised) and 10 s (300 k-points) on 4 vCPUs (Intel Xeon).", "r²SCAN+rVV10 relaxation (8 atoms, 72 k-points, 4 steps): 11 s on 4 vCPUs (Intel Xeon).", "r²SCAN+rVV10 single point with band energies, 3 runs (8 atoms, 72 k-points): from 9 s (bands at 56 k-points) to 11 s (bands at 20 k-points) on 4 vCPUs (Intel Xeon), summing to 29 s.", "Together these used 4.7 vCPU-minutes."]}}